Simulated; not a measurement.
{"formula": "CeZn11", "space_group": "I4_1/amd", "property": "Bader charges", "method": {"name": "r²SCAN, with Bader's analysis of the density", "program": "our DFT code", "known_error": "In our tests on over 100 crystals, our DFT code's and VASP's mean charges of an element differed by 0.01 e in the median, and by about 0.3 e at most, in perchlorates, where our DFT code's match a calculation with all the electrons."}, "notes": ["Sites are numbered by element in the order of the structure's list, and are given only where an element's atoms differ by 0.05 e or more.", "A Bader charge is not an oxidation state: in a salt it's usually smaller, and in an alloy it also counts how the atoms share the space.", "Our own script averages the atoms' charges, and gives any maximum of the density on a bond between two like atoms of a non-metal or metalloid to those atoms.", "Electrons between the atoms, as in an electride, count as an atom's unless the density has a maximum there.", "The remaining notes are on the crystal's structure and ground state.", "r²SCAN leaves the 4f electron of trivalent Ce at the Fermi level, which can make an insulator a metal. A partly filled 4f shell has several states in r²SCAN, and a calculation can end in one that is up to 0.1 eV per atom above the lowest.", "r²SCAN can give a metal moments that are too large, or that the real one lacks, and can choose the wrong order."], "caution": "The crystal's structure or ground state is in some doubt; see the notes after the results.", "values": {"mean_charges_e": {"Ce": 1.42, "Zn": -0.13}, "charges_of_unlike_sites_e": {"Zn1": -0.02, "Zn2": -0.14, "Zn3": -0.14}, "mean_basin_volumes_Å3": {"Ce": 21.7, "Zn": 15.0}}, "structure": {"origin_choice": 2, "cell": {"a": 10.504, "c": 6.777}, "sites": [["Ce", "4a", 0, 0.75, 0.125], ["Zn", "4b", 0, 0.25, 0.375], ["Zn", "8d", 0, 0, 0.5], ["Zn", "32i", 0.1223, 0.0445, 0.1786]], "relaxed_in": "r²SCAN", "starting_structure": "a measured one from the Crystallography Open Database"}, "ground_state": {"method": "r²SCAN", "program": "our DFT code", "energy_above_hull_meV_per_atom": 0, "magnetic_order": "antiferromagnetic"}, "notes_on_the_results": {"notes": ["The remaining notes are on the crystal's structure and ground state.", "Learned potentials relaxed some other structures of this formula and put them higher, and DFT didn't calculate them, so one may still be lower."]}, "run_times": {"this_property": ["Our DFT code, r²SCAN single point with Bader charges, with its SCF unconverged (48 atoms, 128 k-points, spin-polarised): 23 min on 16 vCPUs (AMD EPYC).", "Our DFT code, r²SCAN single point with Bader charges (48 atoms, 128 k-points, spin-polarised): 64 min on 32 vCPUs (AMD EPYC).", "Together these used 40 vCPU-hours."]}}